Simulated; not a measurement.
{"formula": "Li2B6O9F2", "space_group": "Cc", "property": "lattice thermal conductivity", "of": {"temperature_K": 600}, "method": {"name": "the phonons' Boltzmann equation with three-phonon, four-phonon and isotope scattering, and wave-like tunnelling between branches, on forces from r²SCAN", "program": "The DFT code, phono3py 4.13 and FourPhonon 1.3, with our own scripts for the force constants", "known_error": "In our tests near 300 K, some in PBEsol, crystals that were too anharmonic for this method or had imaginary modes came out at 0.3 to 4 times the measured value."}, "notes": ["The crystal is taken as perfectly ordered, and any mixing of its elements on one kind of site, as in a solid solution, would usually lower the conductivity, and greatly if their masses differ widely.", "An element's sites are numbered in the order in which the structure lists them.", "Wavevectors q are in the reciprocal axes of the conventional cell. After ≡ comes the shortest equivalent one.", "The remaining notes are on the crystal's structure and ground state.", "The gap in r²SCAN is typically 20 to 30% too narrow, by our tests."], "caution": "Some of these results are doubtful; see the notes after them.", "values": {"conductivity_W_per_m_K": null}, "structure": {"cell": {"a": 4.817, "b": 16.19, "c": 10.027, "beta": 91.91}, "sites": [["Li", "4a", 0, 0.036, 0], ["Li", "4a", 0.0807, 0.2545, 0.17], ["B", "4a", -0.007, 0.0951, 0.707], ["B", "4a", 0.039, 0.3683, 0.6027], ["B", "4a", 0.2295, 0.2573, 0.4608], ["B", "4a", 0.245, 0.4663, 0.765], ["B", "4a", 0.3429, 0.1634, 0.8754], ["B", "4a", 0.4835, 0.148, 0.3419], ["O", "4a", 0.0235, 0.269, 0.3651], ["O", "4a", 0.1549, 0.4178, 0.868], ["O", "4a", 0.1813, 0.153, 0.7664], ["O", "4a", 0.192, 0.4442, 0.6355], ["O", "4a", 0.2514, 0.3057, 0.5701], ["O", "4a", 0.342, 0.1174, 0.9892], ["O", "4a", 0.3822, 0.1636, 0.2157], ["O", "4a", 0.3951, 0.4656, 0.3027], ["O", "4a", 0.4248, 0.1974, 0.4483], ["F", "4a", 0.1241, 0.054, 0.6004], ["F", "4a", 0.2654, 0.3597, 0.1516]], "relaxed_in": "r²SCAN", "starting_structure": "a calculated one from the Materials Project"}, "ground_state": {"method": "r²SCAN", "program": "dft", "energy_above_hull_meV_per_atom": 0, "magnetic_order": "none"}, "notes_on_the_results": {"notes": ["The conductivity isn't settled, since the calculation gives its phonons a mean width of 17.5% of their frequencies, counting none as over 100%, which is too wide for the method, whose limit is 8%. That width may be the method's error, since the crystal has stiff bonds, with phonons up to 1567 cm⁻¹, and where such bonds swing, as in a molecular ion, this method can overstate four-phonon scattering. Without four-phonon scattering, whose calculated rates are unsure once they are so high, the mean width would be 5.7%. The fitted force constants give no imaginary phonon.", "The solution itself came to 1.32 W/(m K), as a mean over directions. That and the figures below may be far off, and count as no values. In our tests, crystals that were too anharmonic mostly came out at 0.4 to 0.9 times their measured conductivities, but CuI at 4 times. The force constants were fitted to the forces in 142 randomly displaced supercells, with Born charges found by perturbation theory with r²SCAN.", "By direction, the solution came to 1.20 W/(m K) along a, 1.45 along b and 1.31 along c, and its principal values are 1.11, 1.41 and 1.45. The lowest lies 33° from a.", "The heat capacity is 3.20 MJ/(m³ K). In displacements as large as classical thermal motion's, the cubic forces are 17% of the harmonic ones. The strongest bonds set that figure, which says little of a loosely held atom. Over all the modes, most of which carry little heat, the phonons' widths are on average 17.5% of their frequencies, and would be 5.7% without four-phonon scattering. Four-phonon collisions make 46% of the scattering of those that carry the heat.", "Half of the heat is carried by phonons below 200 cm⁻¹, and nine tenths below 900, in a spectrum that reaches 1567. Half is carried by free paths of over 0.49 nm, in modes that hold 2.6% of the heat capacity. Half is carried by phonons that are faster than 1.8 km/s, and half by those that live longer than 0.29 ps. These medians follow whichever modes still carry the heat, so more scattering can raise them.", "By frequency, in steps of 200 cm⁻¹ from zero, the shares of the heat are 50, 8, 13, 11, 12 and 3%, with 3% above 1200. By branch, counted from the lowest at each wavevector, the first 6 carry 21, 8, 9, 1, 1 and 1%, and the other 108 together 59%.", "These are the 8 modes with the largest shares of the heat on this mesh of 126 wavevectors, each with its number of equivalent wavevectors, its frequency, speed and lifetime, and their joint share: branch 1 at q = (1/7, 0, 0), ×2, 29 cm⁻¹, 3.6 km/s, 3.6 ps, 8.6%; branch 1 at q = (1/7, 1/3, 0), ×4, 27 cm⁻¹, 2.7 km/s, 2.1 ps, 4.4%; branch 3 at q = (0, 1/3, 0), ×2, 36 cm⁻¹, 3.3 km/s, 2.5 ps, 2.9%; branch 1 at q = (0, 1/3, 0), ×2, 19 cm⁻¹, 2.3 km/s, 4.1 ps, 2.3%; branch 3 at q = (1/7, 0, 0), ×2, 51 cm⁻¹, 3.9 km/s, 0.81 ps, 2.2%; branch 2 at q = (1/7, 1/3, 0), ×4, 36 cm⁻¹, 3.5 km/s, 0.55 ps, 1.9%; branch 3 at q = (1/7, 0, −1/3), ×2, 55 cm⁻¹, 4.3 km/s, 0.52 ps, 1.6%; branch 2 at q = (0, 1/3, 0), ×2, 28 cm⁻¹, 3.9 km/s, 0.93 ps, 1.6%. The modes nearest Γ also stand for the longer waves that the mesh misses, so their shares, and those of the lowest frequencies, depend on the mesh. The four-phonon rates are sampled at random, so the lifetime and share of a mode that is scattered mostly that way can be far off.", "It would be 22% higher without four-phonon scattering, 1% higher with one isotope of each element, and the same by relaxation times, which treat every collision as resisting the flow. Tunnelling between modes gives 86% of it, or 1.1 W/(m K), which is left out of the shares of the heat above. In grains of 100 nm, whose walls scatter every phonon, it is 1.32 W/(m K), or 100% as much. That includes 1.1 W/(m K) of tunnelling, which was calculated again with the walls' scattering added to the modes' widths. Of the heat in those grains, tunnelling aside, half is carried below 229 cm⁻¹ and nine tenths below 903, and the lowest three branches carry 37%. With tunnelling, the conductivity within such a grain is 1.19 W/(m K) along a, 1.44 along b and 1.31 along c. Tunnelling isn't calculated again for the mean values without four-phonon scattering and with one isotope of each element, but is held at 1.1 W/(m K).", "By the fitted force constants, the lowest optical mode at Γ is 61 cm⁻¹, with 49% of its kinetic energy on F (36% on F2 and 13% on F1), 37% on O (17% on O3) and 12% on B; and the lowest mode of the waves that double the cell, at the zone-boundary point q = (1, 0, 0) ≡ (0, 1, 0), is 22 cm⁻¹, with 52% of its kinetic energy on O (14% on O2), 29% on F (23% on F2) and 17% on B. Under 40 cm⁻¹ the fit can be off by tens of cm⁻¹, and can hide a weak instability. A mode can be low because its atoms are heavy, so these shares needn't show which atom is held most loosely.", "At 600 K its phonons are strongly damped. Heat then also shifts their frequencies, which is left out, and can change the value by a third or more. The widths and the four-phonon share may be too high, and the conductivity too low, since the crystal has stiff bonds, with phonons up to 1567 cm⁻¹, and where such bonds swing, as in a molecular ion, this method can overstate four-phonon scattering.", "In its harmonic spectrum, by frozen waves, a mode at Γ or on the zone's boundary is too soft, beside the calculation's noise, to be sure of its frequency or that it's real."]}, "run_times": {"this_property": ["Drawing of randomly displaced supercells: 8 s on 4 vCPUs (AMD EPYC).", "r²SCAN single point, 146 runs: from 5 s (114 atoms, 3 k-points) to 51 s (190 atoms, 4 k-points) on 16 vCPUs, summing to 35 min.", "r²SCAN DFPT permittivity and Born charges with their ground state (38 atoms, 30 k-points, further k-points of its own for the field's response): 23 s on 16 vCPUs (AMD EPYC).", "phono3py and FourPhonon, phonon Boltzmann transport with three-phonon scattering and randomly sampled four-phonon processes, after a fit of force constants to given forces (38 atoms, 126 three-phonon q-points): 73 min on 32 vCPUs (AMD EPYC).", "Together these used 48 vCPU-hours."]}}